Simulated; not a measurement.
{"formula": "C14H13NO7", "space_group": "P2_1", "property": "effective masses", "method": {"name": "r²SCAN+rVV10 without spin–orbit coupling or phonons, as the bare bands' conductivity masses, averaged over each edge's carriers at 300 K", "program": "The DFT code and BoltzTraP2 26.3.1"}, "notes": ["A carrier's mass is the harmonic mean over directions.", "The distance to the next band is the least at one k-point, among the states within 0.1 eV of the edge.", "A density-of-states mass gives the effective density of states at 300 K, and can lie under the conductivity mass where a band isn't parabolic.", "Values are capped at 50 mₑ. A heavier mass is only rough, and the interpolation's noise can make it far too light.", "Coordinates of k are in the reciprocal axes of the conventional cell.", "The remaining notes are on the crystal's structure and ground state.", "In a crystal of molecules, the gap in r²SCAN+rVV10 was typically 35 to 45% narrower than by G₀W₀ in our tests."], "structure": {"cell": {"a": 9.062, "b": 6.905, "c": 10.658, "beta": 101.83}, "sites": [["C", "2a", -0.0098, 0, 0.0795], ["C", "2a", 0.1151, 0.2798, 0.5867], ["C", "2a", 0.1325, 0.008, 0.7236], ["C", "2a", 0.1833, 0.7402, 0.8882], ["C", "2a", 0.2444, 0.8537, 0.7878], ["C", "2a", 0.265, 0.0324, 0.3485], ["C", "2a", 0.2997, 0.1916, 0.2816], ["C", "2a", 0.36, 0.8729, 0.3604], ["C", "2a", 0.3974, 0.1223, 0.9118], ["C", "2a", 0.3964, 0.9401, 0.8422], ["C", "2a", 0.4319, 0.1951, 0.2317], ["C", "2a", 0.4675, 0.3715, 0.1703], ["C", "2a", 0.4861, 0.8664, 0.3057], ["C", "2a", 0.4781, 0.5279, 0.7585], ["H", "2a", 0.0155, 0.226, 0.5211], ["H", "2a", 0.0717, 0.0866, 0.0418], ["H", "2a", 0.0459, 0.8808, 0.1368], ["H", "2a", 0.0973, 0.4466, 0.9981], ["H", "2a", 0.0813, 0.3753, 0.6574], ["H", "2a", 0.1657, 0.0296, 0.3899], ["H", "2a", 0.1902, 0.3554, 0.5357], ["H", "2a", 0.2254, 0.3162, 0.2695], ["H", "2a", 0.2532, 0.7549, 0.7095], ["H", "2a", 0.3711, 0.4633, 0.1316], ["H", "2a", 0.3813, 0.5206, 0.8033], ["H", "2a", 0.4439, 0.2383, 0.683], ["H", "2a", 0.5106, 0.1816, 0.952], ["O", "2a", 0.0013, 0.0202, 0.7297], ["O", "2a", 0.0767, 0.6168, 0.8337], ["O", "2a", 0.2016, 0.1206, 0.6513], ["O", "2a", 0.2301, 0.7558, 1.0025], ["O", "2a", 0.2372, 0.7265, 0.5038], ["O", "2a", 0.2833, 0.2074, 0.9246], ["O", "2a", 0.397, 0.5552, 0.4256], ["N", "2a", 0.3292, 0.7066, 0.4346]], "relaxed_in": "r²SCAN+rVV10", "starting_structure": "a measured one from the Crystallography Open Database"}, "values": {"electron_mass_mₑ": 12, "electron_masses_by_direction_mₑ": {"along b": 5.0, "at 4° from a": 27, "at 4° from the normal to the ab plane": "over 50"}, "electron_density_of_states_mass_mₑ": 12, "effective_density_of_conduction_states_at_300_K_per_cm3": 1e+21, "conduction_bottom_at": "zone-boundary point k = (0.5, 0.5, 0)", "distance_to_the_next_conduction_band_eV": 0.0, "hole_mass_mₑ": 19, "hole_masses_by_direction_mₑ": {"along b": 7.2, "at 6° from c": "over 50", "at 6° from the normal to the bc plane": "over 50"}, "hole_density_of_states_mass_mₑ": 9.5, "effective_density_of_valence_states_at_300_K_per_cm3": 7.3e+20, "valence_top_at": "zone-boundary point k = (0.5, 0, 0)", "distance_to_the_next_valence_band_eV": 0.0}, "ground_state": {"method": "r²SCAN+rVV10", "program": "dft", "energy_above_hull_meV_per_atom": 348, "magnetic_order": "none"}, "notes_on_the_results": {"notes": ["Electrons, whose edge lies at the zone-boundary point k = (0.5, 0.5, 0): 5.05 mₑ along b, 27.4 at 4° from a and 110 at 4° from the normal to the ab plane, with a harmonic mean of 12.3. Their density-of-states mass, with all bands and valleys, is 11.8 mₑ. Two bands meet at the edge, to within 5 meV.", "Holes, whose edge lies at the zone-boundary point k = (0.5, 0, 0): 7.24 mₑ along b, 80 at 6° from c and 160 at 6° from the normal to the bc plane, with a harmonic mean of 19.1. Their density-of-states mass, with all bands and valleys, is 9.45 mₑ. At the edge's own wavevector, the next band lies 0.08 eV lower. Among the states within 0.1 eV of the edge, that vertical distance falls to zero.", "The remaining notes are on the crystal's structure and ground state.", "Its volume ends 8% smaller and its cell's c ends 8% shorter than in the measured structure from which it began. The calculation leaves out thermal and zero-point expansion."], "on_the_method": {"known_error": "We have no test on crystals of molecules or on bands as narrow as its electrons' and holes', whose masses depend strongly on the functional, and whose real carriers often hop as small polarons."}}, "run_times": {"this_property": ["r²SCAN+rVV10 single point with band energies, 6 runs (70 atoms, 18 k-points): from 19 s (bands at 28 k-points) to 3.4 min (bands at 320 k-points) on 16 vCPUs, summing to 8.3 min.", "BoltzTraP2, band interpolation and Boltzmann transport (70 atoms, 6 bands, 166 irreducible k-points): 3 s on 4 vCPUs (AMD EPYC).", "Together these used 2.2 vCPU-hours."]}}